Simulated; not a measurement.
{"formula": "HfO2", "crystal": "monoclinic HfO2", "space_group": "P2_1/c", "property": "how much a point defect lowers the lattice thermal conductivity", "of": {"defect": "Ni on Hf's site", "site": "4e (0.2237, 0.0417, 0.2922)", "charge": -2, "unpaired_electrons": 2, "guest's_distance_from_that_site_in_r²SCAN_Å": 0.23, "masses_amu": {"Ni": 58.7, "Hf": 178.5}, "1e20_per_cm3_as_percent_of_the_atoms": 0.11}, "series": ["Defects on Hf's site in monoclinic HfO2, at a charge of −2, as scatterers of heat", "Ni on Hf's site in monoclinic HfO2, at each charge, as a scatterer of heat", "Ni on Hf's site in different crystals, at a charge of −2, as a scatterer of heat"], "method": {"programs": "VASP 6.6.1 for the forces, phono3py 4.13 for three-phonon scattering and the Boltzmann equation, FourPhonon 1.3 for four-phonon scattering, and our own scripts for the sum over the three lowest branches, isotope scattering (by Tamura's formula), relaxations, force constants and T-matrix", "steps": ["The defect's spin and starting structure were taken from a separate search of ours in VASP, among several structures. By that search's energies in r²SCAN, set against HSE06's band edges, this is its stable charge for Fermi levels from 1.83 to 5.07 eV above the valence-band top, in a gap of 5.68 eV.", "It was relaxed in r²SCAN in supercells of 72 and 144 sites, and from r²SCAN's structure in HSE06 and in PBEsol in 72, each at that method's own lattice constants, in a uniform background charge, with its spin held. Its distances and stretching constants are given for the large supercell in r²SCAN, and for the small one in the other two. ", "In each of those, force constants were calculated for the guest and its first neighbours, and for any far-moved or spin-bearing atoms and their neighbours, by moves of ±0.02 Å, with symmetry used for equivalent atoms. In r²SCAN's small supercell that was done for the nearest 14 atoms, out to about the second neighbours, and every method takes the outer ones' part from there. In r²SCAN's large supercell it was also done for 4 atoms at the ends of the bonds beyond those that the strain weakens most, and every method takes their part from there. HSE06 and PBEsol take the change from the small supercell to the large one from r²SCAN. Further out, to about 9 Å, the change in the force constants comes from the defect's strain and the pure crystal's third-order constants.", "Each phonon's rate of scattering is the T-matrix's, which holds to all orders for one defect in an endless crystal (after Mingo and others, 2010). It's averaged over the defect's orientations, multiplied by the concentration, and added to the phonon's other rates. A rate that is given for a frequency is a weighted mean over the phonons within about 12% of it, each scaled to it as the fourth power (or within about 20% and as the square, for the pure crystal's). So near a sharp resonance it can be far from the rate at that very frequency. Mass and bonds interfere, so their separate parts don't add up to the whole. A resonance here is a frequency at which one scattering channel's phase shift rises through an odd multiple of π/2, where that channel scatters as strongly as it can. It may be sharp or very broad, and is counted only if the shift goes on by at least 0.1π before it falls back. The shifts are found with the crystal's spectrum smoothed over about 0.2% of its highest frequency, so a resonance that needs a sharper feature of that spectrum, such as a flat band's edge, isn't counted. In 200 tests on coarser grids of frequencies and wavevectors, 96% gave the same result within 3%. In the others the lowest resonance moved by up to 60%, or was found on only one grid.", "The pure crystal was relaxed in each method, at 0 K and with no thermal expansion. HSE06's was relaxed in r²SCAN with the hybrid's change in the forces and stress added, as found in a supercell of 72 atoms.", "Its harmonic force constants come from moving each atom by ±0.02 Å, in r²SCAN in a supercell of 144 atoms. HSE06's and PBEsol's are those, plus the method's own difference from r²SCAN in 72 atoms. Each supercell has one k-point, away from Γ, and a cutoff of 420 eV. The dipoles' long-range part has VASP's Born charges in PBEsol, and the electronic permittivity in r²SCAN from our DFT code. It's multiplied by 1.03 in HSE06 and 0.92 in PBEsol, as fitted to their distant force constants.", "Its third- and fourth-order constants were fitted to the forces in small, randomly shaken supercells, in r²SCAN and in PBEsol. HSE06 has no fit of its own. It takes r²SCAN's, with the third order multiplied by 1.02, the ratio of the two methods' cubic forces in one shaken supercell.", "The conductivity is the lattice's alone, with three-phonon, four-phonon and natural isotope scattering, and is a mean over directions unless one is named. Relaxation times were summed over a mesh of 2,197 wavevectors, except in the three lowest branches, which our own script summed over 6,000 distinct ones that crowd towards Γ. There the three- and four-phonon rates are interpolated, with the three-phonon ones near Γ calculated on meshes two and four times as fine. For longer waves than were calculated, both are taken to fall as the square of the frequency. What the full solution of the Boltzmann equation adds to the relaxation times' result was taken from a mesh of 125 wavevectors, and the tunnelling between branches was added."], "known_error": "This method missed our pass mark against measurements at 300 K. For 11 impurities that give few free carriers, r²SCAN's added thermal resistivity is typically off by a factor of 1.6, either way, where the mark was 1.5. The worst three are off by 2.5 to 3, and the conductivity itself typically by 22%. Of 21 pairs of their samples that differ clearly, 15 are in the right order. A twelfth impurity gave no result. No oxide is in that check. It's much worse for dopants that give free carriers. For five in Si, 3C-SiC and GaN, the measured added resistivity is typically four times r²SCAN's, and can be far more, probably because the carriers' own scattering is left out. So these values aren't those of a crystal with that many free carriers. The change in the force constants is cut off beyond the nearest atoms, in every method alike. Against r²SCAN's own forces for a frozen sound wave, on ten dopants, that put the bonds' part of the scattering off by about 10% in the middle of the acoustic band, and by a typical factor of 1.5 (2.7 at worst) at the lowest frequencies tested, either way. Against published calculations of 12 defects, r²SCAN's added resistivity is within 40% for nine. For three shallow dopants it's about two to four times smaller than theirs, which we haven't explained."}, "results": {"r²SCAN": {"mean_conductivity_at_300_K_without_free_carriers_W_per_m_K": {"pure": 13.1, "1e17 per cm³": 13.1, "1e18 per cm³": 13.1, "1e19 per cm³": 12.8, "1e20 per cm³": 11.3, "1e21 per cm³": 6.55}, "defects_per_cm3_that_lower_it_by": {"a tenth": 6.6e+19, "half": "over 1e21"}, "with_1e20_defects_per_cm3": {"fall_at_300_K_percent": 14, "added_thermal_resistivity_at_300_K_m_K_per_kW": 12, "conductivity_at_300_K_with_part_of_the_scattering_W_per_m_K": {"the change of mass alone": 12.4, "the change of the bonds alone": 10.4}, "other_conductivities_W_per_m_K": {"along a, at 300 K": {"pure": 13.1, "with_defects": 11.2}, "along b, at 300 K": {"pure": 14.9, "with_defects": 12.8}, "across a and b, at 300 K": {"pure": 11.2, "with_defects": 9.77}, "at 200 K": {"pure": 21.7, "with_defects": 16.9}, "at 400 K": {"pure": 9.51, "with_defects": 8.57}, "at 600 K": {"pure": 6.32, "with_defects": 5.94}, "with boundaries that limit free paths to 20 nm, at 300 K": {"pure": 5.41, "with_defects": 4.81}, "with boundaries that limit free paths to 100 nm, at 300 K": {"pure": 8.42, "with_defects": 7.19}, "with boundaries that limit free paths to 1000 nm, at 300 K": {"pure": 11.4, "with_defects": 9.64}}, "below_which_half_of_the_heat_is_carried_by_relaxation_times_at_300_K": {"frequency_THz": {"pure": 2.3}, "free_path_nm": {"pure": 41}}, "mean_scattering_rates_of_phonons_at_300_K_per_ns": {"1.5 THz": {"by_the_defects": 3.8, "by_their_mass_alone": 0.48, "by_their_bonds_alone": 6.7, "in_the_pure_crystal": 40}, "2 THz": {"by_the_defects": 12, "by_their_mass_alone": 1.5, "by_their_bonds_alone": 67, "in_the_pure_crystal": 61}, "3 THz": {"by_the_defects": 56, "by_their_mass_alone": 9.6, "by_their_bonds_alone": 70, "in_the_pure_crystal": 120}, "4 THz": {"by_the_defects": 68, "by_their_mass_alone": 33, "by_their_bonds_alone": 61, "in_the_pure_crystal": 180}, "6 THz": {"by_the_defects": 61, "by_their_mass_alone": 47, "by_their_bonds_alone": 80, "in_the_pure_crystal": 330}, "8 THz": {"by_the_defects": 81, "by_their_mass_alone": 34, "by_their_bonds_alone": 79, "in_the_pure_crystal": 670}}}, "lowest_resonance": {"frequency_THz": 4.3}, "the_guest's_neighbours": [{"to": "1 O", "distance_Å": 1.96, "stretching_constant_eV_per_Å2": 5.9}, {"to": "1 O", "distance_Å": 2.04, "stretching_constant_eV_per_Å2": 3.5}, {"to": "1 O", "distance_Å": 2.08, "stretching_constant_eV_per_Å2": 1.4}, {"to": "1 O", "distance_Å": 2.17, "stretching_constant_eV_per_Å2": 0.2}, {"to": "1 O", "distance_Å": 2.26, "stretching_constant_eV_per_Å2": -1.2}, {"to": "1 O", "distance_Å": 2.29, "stretching_constant_eV_per_Å2": -1.0}, {"to": "1 O", "distance_Å": 2.69, "stretching_constant_eV_per_Å2": -0.7}], "Hf's_neighbours_in_the_pure_crystal": [{"to": "1 O", "distance_Å": 2.03, "stretching_constant_eV_per_Å2": 7.6}, {"to": "1 O", "distance_Å": 2.04, "stretching_constant_eV_per_Å2": 6.7}, {"to": "2 O", "distance_Å": 2.13, "stretching_constant_eV_per_Å2": 4.0}, {"to": "1 O", "distance_Å": 2.15, "stretching_constant_eV_per_Å2": 3.6}, {"to": "1 O", "distance_Å": 2.22, "stretching_constant_eV_per_Å2": 0.2}, {"to": "1 O", "distance_Å": 2.24}], "principal_stiffnesses_against_moving_that_atom_alone_eV_per_Å2": {"Ni": [8.0, 8.1, 13.5], "Hf in the pure crystal": [23.6, 24.7, 25.1]}}, "HSE06": {"mean_conductivity_at_300_K_without_free_carriers_W_per_m_K": {"pure": 13.0, "1e17 per cm³": 13.0, "1e18 per cm³": 13.0, "1e19 per cm³": 12.8, "1e20 per cm³": 11.3, "1e21 per cm³": 6.59}, "defects_per_cm3_that_lower_it_by": {"a tenth": 6.8e+19, "half": "over 1e21"}, "with_1e20_defects_per_cm3": {"fall_at_300_K_percent": 14, "added_thermal_resistivity_at_300_K_m_K_per_kW": 12, "conductivity_at_300_K_with_part_of_the_scattering_W_per_m_K": {"the change of mass alone": 12.4, "the change of the bonds alone": 10.3}, "other_conductivities_W_per_m_K": {"along a, at 300 K": {"pure": 13.2, "with_defects": 11.3}, "along b, at 300 K": {"pure": 14.6, "with_defects": 12.5}, "across a and b, at 300 K": {"pure": 11.4, "with_defects": 9.92}, "at 200 K": {"pure": 21.7, "with_defects": 16.9}, "at 400 K": {"pure": 9.49, "with_defects": 8.57}, "at 600 K": {"pure": 6.31, "with_defects": 5.94}, "with boundaries that limit free paths to 20 nm, at 300 K": {"pure": 5.4, "with_defects": 4.82}, "with boundaries that limit free paths to 100 nm, at 300 K": {"pure": 8.4, "with_defects": 7.2}, "with boundaries that limit free paths to 1000 nm, at 300 K": {"pure": 11.3, "with_defects": 9.65}}, "below_which_half_of_the_heat_is_carried_by_relaxation_times_at_300_K": {"frequency_THz": {"pure": 2.3}, "free_path_nm": {"pure": 41}}, "mean_scattering_rates_of_phonons_at_300_K_per_ns": {"1.5 THz": {"by_the_defects": 3.7, "by_their_mass_alone": 0.47, "by_their_bonds_alone": 7.0, "in_the_pure_crystal": 40}, "2 THz": {"by_the_defects": 12, "by_their_mass_alone": 1.5, "by_their_bonds_alone": 76, "in_the_pure_crystal": 61}, "3 THz": {"by_the_defects": 55, "by_their_mass_alone": 9.5, "by_their_bonds_alone": 68, "in_the_pure_crystal": 120}, "4 THz": {"by_the_defects": 65, "by_their_mass_alone": 33, "by_their_bonds_alone": 59, "in_the_pure_crystal": 190}, "6 THz": {"by_the_defects": 61, "by_their_mass_alone": 46, "by_their_bonds_alone": 80, "in_the_pure_crystal": 330}, "8 THz": {"by_the_defects": 84, "by_their_mass_alone": 33, "by_their_bonds_alone": 80, "in_the_pure_crystal": 670}}}, "lowest_resonance": {"frequency_THz": 4.3}, "the_guest's_neighbours": [{"to": "1 O", "distance_Å": 1.97, "stretching_constant_eV_per_Å2": 5.8}, {"to": "1 O", "distance_Å": 2.04, "stretching_constant_eV_per_Å2": 3.5}, {"to": "1 O"}, {"to": "1 O", "distance_Å": 2.18, "stretching_constant_eV_per_Å2": -0.2}, {"to": "1 O", "distance_Å": 2.24, "stretching_constant_eV_per_Å2": -1.2}, {"to": "1 O", "distance_Å": 2.28, "stretching_constant_eV_per_Å2": -1.2}, {"to": "1 O", "distance_Å": 2.69, "stretching_constant_eV_per_Å2": -0.8}], "Hf's_neighbours_in_the_pure_crystal": [{"to": "1 O", "distance_Å": 2.03, "stretching_constant_eV_per_Å2": 7.2}, {"to": "1 O", "distance_Å": 2.04, "stretching_constant_eV_per_Å2": 6.5}, {"to": "2 O", "distance_Å": 2.12, "stretching_constant_eV_per_Å2": 4.0}, {"to": "1 O", "distance_Å": 2.15, "stretching_constant_eV_per_Å2": 3.6}, {"to": "1 O", "distance_Å": 2.22, "stretching_constant_eV_per_Å2": -0.2}, {"to": "1 O", "distance_Å": 2.23, "stretching_constant_eV_per_Å2": 1.0}], "principal_stiffnesses_against_moving_that_atom_alone_eV_per_Å2": {"Ni": [7.9, 8.1, 13.6], "Hf in the pure crystal": [24.0, 25.2, 25.5]}}, "PBEsol": {"mean_conductivity_at_300_K_without_free_carriers_W_per_m_K": {"pure": 13.2, "1e17 per cm³": 13.2, "1e18 per cm³": 13.2, "1e19 per cm³": 12.9, "1e20 per cm³": 10.9, "1e21 per cm³": 5.93}, "defects_per_cm3_that_lower_it_by": {"a tenth": 4.8e+19, "half": 7.3e+20}, "with_1e20_defects_per_cm3": {"fall_at_300_K_percent": 18, "added_thermal_resistivity_at_300_K_m_K_per_kW": 16, "conductivity_at_300_K_with_part_of_the_scattering_W_per_m_K": {"the change of mass alone": 12.5, "the change of the bonds alone": 9.99}, "other_conductivities_W_per_m_K": {"along a, at 300 K": {"pure": 13.0, "with_defects": 10.6}, "along b, at 300 K": {"pure": 15.4, "with_defects": 12.6}, "across a and b, at 300 K": {"pure": 11.3, "with_defects": 9.39}, "at 200 K": {"pure": 22.2, "with_defects": 16.1}, "at 400 K": {"pure": 9.56, "with_defects": 8.33}, "at 600 K": {"pure": 6.33, "with_defects": 5.82}, "with boundaries that limit free paths to 20 nm, at 300 K": {"pure": 5.37, "with_defects": 4.67}, "with boundaries that limit free paths to 100 nm, at 300 K": {"pure": 8.44, "with_defects": 6.92}, "with boundaries that limit free paths to 1000 nm, at 300 K": {"pure": 11.4, "with_defects": 9.24}}, "below_which_half_of_the_heat_is_carried_by_relaxation_times_at_300_K": {"frequency_THz": {"pure": 2.3}, "free_path_nm": {"pure": 42}}, "mean_scattering_rates_of_phonons_at_300_K_per_ns": {"1.5 THz": {"by_the_defects": 6.8, "by_their_mass_alone": 0.51, "by_their_bonds_alone": 23, "in_the_pure_crystal": 40}, "2 THz": {"by_the_defects": 24, "by_their_mass_alone": 1.6, "by_their_bonds_alone": 78, "in_the_pure_crystal": 60}, "3 THz": {"by_the_defects": 68, "by_their_mass_alone": 9.5, "by_their_bonds_alone": 72, "in_the_pure_crystal": 120}, "4 THz": {"by_the_defects": 70, "by_their_mass_alone": 34, "by_their_bonds_alone": 64, "in_the_pure_crystal": 180}, "6 THz": {"by_the_defects": 66, "by_their_mass_alone": 48, "by_their_bonds_alone": 82, "in_the_pure_crystal": 320}, "8 THz": {"by_the_defects": 76, "by_their_mass_alone": 39, "by_their_bonds_alone": 79, "in_the_pure_crystal": 670}}}, "lowest_resonance": {"frequency_THz": 2.9}, "the_guest's_neighbours": [{"to": "1 O", "distance_Å": 1.95, "stretching_constant_eV_per_Å2": 5.9}, {"to": "1 O", "distance_Å": 2.01, "stretching_constant_eV_per_Å2": 4.3}, {"to": "1 O"}, {"to": "1 O", "distance_Å": 2.15, "stretching_constant_eV_per_Å2": 0.2}, {"to": "1 O", "distance_Å": 2.27, "stretching_constant_eV_per_Å2": -1.4}, {"to": "1 O", "distance_Å": 2.27, "stretching_constant_eV_per_Å2": -0.9}, {"to": "1 O", "distance_Å": 2.7, "stretching_constant_eV_per_Å2": -0.5}], "Hf's_neighbours_in_the_pure_crystal": [{"to": "1 O", "distance_Å": 2.03, "stretching_constant_eV_per_Å2": 7.2}, {"to": "1 O", "distance_Å": 2.04, "stretching_constant_eV_per_Å2": 6.7}, {"to": "2 O", "distance_Å": 2.13, "stretching_constant_eV_per_Å2": 4.1}, {"to": "1 O", "distance_Å": 2.15, "stretching_constant_eV_per_Å2": 3.5}, {"to": "1 O", "distance_Å": 2.22, "stretching_constant_eV_per_Å2": 0.3}, {"to": "1 O", "distance_Å": 2.22, "stretching_constant_eV_per_Å2": 1.7}], "principal_stiffnesses_against_moving_that_atom_alone_eV_per_Å2": {"Ni": [7.3, 7.9, 12.8], "Hf in the pure crystal": [23.0, 24.4, 24.5]}}}, "structure": {"host": {"cell_in_Å": {"r²SCAN": {"a": 5.09, "b": 5.158, "c": 5.266, "β": 99.473}, "HSE06": {"a": 5.091, "b": 5.147, "c": 5.263, "β": 99.523}, "PBEsol": {"a": 5.075, "b": 5.156, "c": 5.243, "β": 99.625}}, "sites_in_r²SCAN": [["Hf", "4e", 0.2237, 0.0417, 0.2922], ["O", "4e", 0.0523, 0.7422, 0.5209], ["O", "4e", 0.4295, 0.1655, 0.6568]], "starting_structure": "a measured one from the Crystallography Open Database"}, "the_guest's_place_in_r²SCAN_as_fractions_of_the_cell": [0.251, 0.023, 0.326], "nearby_atoms_in_r²SCAN_in_Å_from_the_guest_with_x_along_a_and_y_in_the_plane_of_a_and_b": [["Ni", 0.0, 0.0, 0.0], ["O", 1.69, -1.0, 0.11], ["O", 0.64, 0.74, 1.79], ["O", 1.01, 1.6, -0.88], ["O", -1.19, -1.49, 1.03], ["O", -0.77, -1.36, -1.63], ["O", -1.74, 1.23, 0.84], ["O", -1.39, 1.25, -1.94], ["Hf", 2.32, -0.34, 1.96], ["Hf", -0.54, 2.22, 2.39], ["Hf", -2.7, -0.32, 1.95], ["Hf", -2.27, -2.43, -0.62], ["O", 1.18, -1.86, 2.7]]}, "notes": {"on all the methods": ["These values are for this defect alone, spread at random, with no clusters or precipitates. The higher concentrations may be far more than the crystal can dissolve.", "A charged defect comes with free carriers or with other defects that balance its charge, and their own scattering is left out, as is any heat that carriers conduct. For a shallow dopant, the free carriers can scatter more than the dopant does.", "The charge's pull on the ions is included only within the supercell. In 16 tests in r²SCAN, carrying it on to 11 Å by Coulomb's law typically raised the added resistivity by about 10% (from −4 to +21%), so it's probably a little low here, unless other charges screen that pull. The rates at the lowest frequencies typically rose by half, and at most nearly threefold, while some others fell. In 56 more tests it moved the lowest resonance by over 10% in about a tenth, and at most by a factor of two.", "Scattering by the defect's spin, or by its hopping between equivalent distortions, is left out.", "Spin–orbit coupling is left out.", "In r²SCAN, the added resistivity at 1e20 per cm³ changes by 0.75% without the finest mesh of wavevectors, by relaxation times, and by 1.7% if the second neighbours' own force constants come from the strain alone.", "One of the pure crystal's shear moduli can be found from its long waves in two ways, which elasticity requires to agree. As speeds of sound, they differ by 9% in r²SCAN, probably from errors in the supercell's most distant force constants. ", "The fit of r²SCAN's third-order constants leaves 9.4% of the cubic forces unexplained, against 3 to 6% in most of our crystals, so the pure crystal's scattering is less sure.", "The pure crystal's own force constants and scattering rates were calculated once beforehand, in 731 core-hours, which the runs below leave out.", "VASP prints its BRMIX warning once in a charged cell's first, rough run, since that starts from neutral atoms' density. That one is harmless."]}, "run_times": ["r²SCAN relaxation in VASP, 2 runs (72 atoms): 933 to 1,900 s each on 16 vCPUs (AMD EPYC).", "r²SCAN force constants in VASP, 7 runs (72 atoms): 1,547 to 2,504 s each on 16 vCPUs (AMD EPYC).", "the change in the force constants, and the supercell's stability, 5 runs: 1 to 2 s each on 4 vCPUs (AMD EPYC, Intel Xeon).", "r²SCAN relaxation in VASP, 2 runs (144 atoms): 1,497 to 5,972 s each on 32 vCPUs (Intel Xeon).", "r²SCAN force constants in VASP, 12 runs (144 atoms): 3,002 to 7,080 s each on 32 vCPUs (AMD EPYC, Intel Xeon).", "the T-matrix, and the Boltzmann equation in phono3py, 3 runs: 212 to 236 s each on 16 vCPUs (AMD EPYC).", "the scattering's phase shifts, for any resonances, 3 runs: 68 to 108 s each on 16 vCPUs (AMD EPYC, Intel Xeon).", "HSE06 relaxation in VASP (72 atoms): 1,572 s on 32 vCPUs (Intel Xeon).", "HSE06 single point, with the orbitals' phases, in VASP (72 atoms): 941 s on 32 vCPUs (Intel Xeon).", "HSE06 force constants in VASP, 8 runs (72 atoms): 3,003 to 7,852 s each on 32 vCPUs (AMD EPYC).", "PBEsol relaxation in VASP (72 atoms): 722 s on 16 vCPUs (AMD EPYC).", "PBEsol force constants in VASP, 2 runs (72 atoms): 1,625 to 3,634 s each on 16 vCPUs (AMD EPYC)."]}